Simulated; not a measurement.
{"formula": "AgPuRuO6", "space_group": "C2/c", "property": "relaxed structure and formation energy", "method": {"name": "r²SCAN", "program": "dft", "known_error": "On compounds of Pa to Cm in our tests, with or without rVV10, it missed over 50 measured formation enthalpies by 0.07 to 0.08 eV per atom and 147 volumes by 2.2% on average."}, "notes": ["A learned potential took the relaxation's first steps, and DFT finished it. No distortion of lower symmetry was looked for, except any that an order of spins or orbitals brings, so the crystal may be unstable against one.", "The values with spin–orbit coupling rest on a further run, with no atom moved and the spins started along c. All the others leave it out. With Pa to Cm we haven't tested the coupling's effect on the formation energy against measurement, and it can differ much between functionals and between programs.", "The hull is built from a list of measured and predicted phases of these elements, in the same method. Most of those were relaxed by a learned potential and then loosely by DFT, which in a few left the potential's cell as it was.", "In our tests the cohesive energies of 22 transition metals missed by 0.4 eV per atom on average, and a compound carries its elements' errors in proportion.", "In our tests the cohesive energies of Th to Cm missed by up to 1 eV per atom.", "The density takes Pu's mass number as 244.", "A label such as O1 counts that element's sites, in the structure's order.", "Our list of phases has no other structure of this formula, so none was compared.", "A partly filled 5f shell has several states in r²SCAN, and a calculation can end in one that is up to 0.1 eV per atom above the lowest, with another gap and another ranking of the magnetic orders.", "The moments on plutonium are the spins alone, without the orbital moment, which opposes the spin and is usually as large or larger. The real moments on plutonium, and their order, may be quite different, or they may vanish.", "Plutonium has no stable isotope, so this crystal is radioactive.", "Without a U, r²SCAN can turn an insulating oxide or halide with moments into a metal.", "The magnetic orders were compared without spin–orbit coupling, which is strong on Ru, and can change which is lowest.", "r²SCAN can give a metal moments that are too large, or that the real one lacks, and can choose the wrong order."], "caution": "Some of these results are doubtful; see the notes after them.", "values": {"formation_energy_eV_per_atom": -1.584, "energy_above_hull_meV_per_atom": 62, "cohesive_energy_eV_per_atom": 4.86, "band_gap_eV": 0.0, "states_at_fermi_level_per_eV_per_atom": 0.09, "unenhanced_sommerfeld_coefficient_mJ_per_K2_per_mol_of_atoms": 0.2, "density_g_per_cm3": 7.61, "volume_Å3_per_atom": 13.3, "magnetic_order": "antiferromagnetic", "kind_of_order_is_decided_in_this_method": true, "net_moment_μB_per_formula_unit": 0.0, "formation_energy_with_spin_orbit_eV_per_atom": -1.618, "band_gap_with_spin_orbit_eV": 0.0, "states_at_fermi_level_with_spin_orbit_per_eV_per_atom": 0.13, "dimensions_of_bonding": 3, "is_polar": false, "nearest_neighbours_Å": {"Ru–O": 1.87, "Pu–O": 1.94, "Ag–O": 2.16}, "neighbours": {"Ag": "6 O (2 at 2.16, 2 at 2.20 and 2 at 2.70 Å) [AgO₆ octahedron, uneven bonds, angles 85 to 95°]", "Pu": "6 O (2 at 1.94, 2 at 2.17 and 2 at 2.26 Å) [PuO₆ octahedron, uneven bonds, angles 71 to 99°]", "Ru": "6 O (2 at 1.87, 2 at 1.94 and 2 at 2.07 Å) [RuO₆ octahedron, uneven bonds, angles 81 to 95°]", "O1": "1 Ru at 1.87 Å, 1 Ag at 2.20 Å and 1 Pu at 2.26 Å", "O2": "1 Pu at 1.94 Å, 1 Ru at 2.07 Å and 1 Ag at 2.70 Å", "O3": "1 Ru at 1.94 Å, 1 Ag at 2.16 Å and 1 Pu at 2.17 Å"}, "shortest_distances_of_other_pairs_Å": {"Pu–Ru": 3.12, "Ag–Ru": 3.7, "Ag–Pu": 3.8}, "lowest_mixture_of_other_formulas": [{"formula": "Ag2Ru2O7", "space_group": "Fd-3m", "share_of_atoms": 0.611, "formation_energy_eV_per_atom": -0.737, "structure_is_by_analogy": true}, {"formula": "PuO2", "space_group": "Fm-3m", "share_of_atoms": 0.333, "formation_energy_eV_per_atom": -3.581, "structure_is_from": "the Materials Project"}, {"formula": "O2", "space_group": "C2/m", "share_of_atoms": 0.056, "formation_energy_eV_per_atom": -0.028, "structure_is_from": "the Materials Project"}], "energy_above_that_mixture_meV_per_atom": 62}, "structure": {"cell": {"a": 5.174, "b": 9.817, "c": 9.427, "beta": 90.34}, "sites": [["Ag", "4a", 0, 0, 0], ["Pu", "4e", 0, 0.3031, 0.25], ["Ru", "4e", 0, 0.6251, 0.25], ["O", "8f", 0.1562, 0.4904, 0.3612], ["O", "8f", 0.1818, 0.2173, 0.8567], ["O", "8f", 0.201, 0.1467, 0.3707]], "relaxed_in": "r²SCAN", "before_relaxation": {"source": "a calculated one from the Alexandria database", "space_group": "P-31c", "cell": {"a": 5.329, "c": 9.816}, "sites": [["Ag", "2b", 0, 0, 0], ["Pu", "2c", "1/3", "2/3", 0.25], ["Ru", "2d", "2/3", "1/3", 0.25], ["O", "12i", 0.0114, 0.365, 0.6391]]}}, "notes_on_the_results": {"notes": ["The states at the Fermi level are averaged over about 0.1 eV. Its bands overlap so little that this average may be what gives it most of them, so they and the Sommerfeld coefficient are only rough.", "The crystal's relaxation began in space group P-31c with 18 atoms in the primitive cell, and didn't keep that symmetry.", "Through its 6 O, Ag shares corners with 6 Pu and 6 Ru. Through its 6 O, Pu shares edges with 3 Ru, and corners with 6 Ag. Through its 6 O, Ru shares edges with 3 Pu, and corners with 6 Ag.", "The formation energy is relative to fcc Ag, distorted δ-Pu (not its usual form, antiferromagnetic in r²SCAN, unlike the real metal), hcp Ru and O₂ molecules.", "Against the structure on which the magnetic orders were first compared, the lowest one's relaxation strains the crystal by up to 4.4% and shifts atoms by up to 0.35 Å.", "It has no gap, as the valence and conduction bands overlap, by at least 0.05 eV. r²SCAN puts the filled 5f levels of plutonium too high and the empty ones too low, which can close a gap.", "With spin–orbit coupling it has no gap, as the valence and conduction bands overlap by at least 0.10 eV. Without it there is none, as they overlap by at least 0.05 eV. The two overlaps come from different k-points, so a change in them needn't all be the coupling's."]}, "run_times": {"relaxation_and_ground_state": ["The learned potential PET-OMat, first guess at the structure, which DFT may not use (18 atoms): 10 s on 4 vCPUs (AMD EPYC).", "r²SCAN single point, 7 runs (18 atoms): from 31 s (150 k-points, light settings) to 61 s (108 k-points, light settings) on 4 vCPUs (Intel Xeon), summing to 5.5 min.", "r²SCAN single point, 91 runs (spin-polarised): from 25 s (18 atoms, 150 k-points, light settings) to 17 min (36 atoms, 60 k-points, light settings) on 16 vCPUs, summing to 4.0 h.", "r²SCAN single point, 2 runs (spin-polarised, light settings): 5.2 min (36 atoms, 96 k-points) and 51 min (72 atoms, 36 k-points) on 32 vCPUs (Intel Xeon).", "r²SCAN relaxation, 17 runs (spin-polarised): from 47 s (18 atoms, 196 k-points, 2 steps) to 2.8 h (72 atoms, 48 k-points, 21 steps) on 16 vCPUs, summing to 4.8 h.", "r²SCAN relaxation (36 atoms, 80 k-points, spin-polarised, 25 steps): 2.8 h on 32 vCPUs (Intel Xeon).", "r²SCAN relaxation, with its SCF unconverged (36 atoms, 80 k-points, spin-polarised): 5.2 min on 16 vCPUs (Intel Xeon).", "r²SCAN single point with band energies, 3 runs (36 atoms, 192 k-points, spin-polarised): from 6.9 min (bands at 35 k-points) to 8.2 min (bands at 40 k-points) on 16 vCPUs (Intel Xeon), summing to 23 min.", "r²SCAN single point with density of states (36 atoms, 54 k-points, 432-point k-mesh for the density of states, spin-polarised): 2.1 min on 16 vCPUs (Intel Xeon).", "r²SCAN+SOC single point with density of states (36 atoms, 54 k-points, 432-point k-mesh for the density of states): 87 min on 16 vCPUs (Intel Xeon).", "r²SCAN+SOC single point with band energies (36 atoms, 54 k-points, bands at 15 k-points): 43 min on 16 vCPUs (Intel Xeon).", "Together these used 302 vCPU-hours."]}}